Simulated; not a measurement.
{"series": "an adatom's exchange into the top layer, as the crystal changes (dopant: Te; face: (001)-2×1; cover: none)", "what_changes": "the crystal", "about": "These values are gathered from the members' own records, and the series may have further members that aren't given here. A pair of members is compared in the methods that have both. The methods disagree on it if two put it in opposite orders, each by more than any stated margin, and it's otherwise too close to tell if one is within that margin. Signs are counted likewise. A percentage is null where the mean size is within the margin. Agreement between methods doesn't show that they're right.", "quantities": [{"quantity": "the barrier from the lowest earlier minimum on the surface to the saddle, in eV", "methods_and_checks": ["Plane-wave PAW DFT on slabs in the DFT code, with no zero-point terms. A learned potential proposed the structures, r²SCAN+rVV10 converged them, and any other method is a single point on those. This sort of step hasn't been checked against measurements. Where 17 of our saddles' energies from the gas were set against experiments, mostly for small molecules on silicon and metals, r²SCAN+rVV10 was off by 0.38 eV on average (70% of their mean size), and too low in 16. On the same structures the error was 0.30 eV (55%) in rev-vdW-DF2, 0.28 eV (51%) in RPBE. RPBE has no dispersion term, so can put a state that dispersion binds, as it does a large adsorbed molecule, far too high. The methods' agreement is therefore also counted without it."], "members": [{"member": "Ge", "r²SCAN+rVV10": 1.06, "HSE06-D3(BJ)": 0.99, "rev-vdW-DF2": 0.7, "RPBE": 0.85}, {"member": "Si", "note": "Its own record lists a doubt. ", "r²SCAN+rVV10": 1.96, "HSE06-D3(BJ)": 1.8, "rev-vdW-DF2": 1.76, "RPBE": 1.99}], "agreement": {"margin": 0.03, "all methods but RPBE": {"on_each_member's_sign": {"agree": 2, "disagree": 0}, "on_each_pair's_order": {"agree": 1, "disagree": 0}}, "all methods": {"on_each_member's_sign": {"agree": 2, "disagree": 0}, "on_each_pair's_order": {"agree": 1, "disagree": 0}}, "HSE06-D3(BJ) against r²SCAN+rVV10": {"on_each_member's_sign": {"agree": 2, "disagree": 0}, "on_each_pair's_order": {"agree": 1, "disagree": 0}, "mean_difference": -0.115, "mean_absolute_difference_as_percent_of_the_mean_size": 7.6, "mean_absolute_difference_in_changes_between_members_as_percent_of_their_mean_size": 10.0}, "rev-vdW-DF2 against r²SCAN+rVV10": {"on_each_member's_sign": {"agree": 2, "disagree": 0}, "on_each_pair's_order": {"agree": 1, "disagree": 0}, "mean_difference": -0.28, "mean_absolute_difference_as_percent_of_the_mean_size": 18.5, "mean_absolute_difference_in_changes_between_members_as_percent_of_their_mean_size": 17.8}, "RPBE against r²SCAN+rVV10": {"on_each_member's_sign": {"agree": 2, "disagree": 0}, "on_each_pair's_order": {"agree": 1, "disagree": 0}, "mean_difference": -0.09, "mean_absolute_difference_as_percent_of_the_mean_size": 7.9, "mean_absolute_difference_in_changes_between_members_as_percent_of_their_mean_size": 26.7}}}, {"quantity": "the largest rise on the whole way from the reactants to the products, any desorption included, in eV", "methods_and_checks": ["Plane-wave PAW DFT on slabs in the DFT code, with no zero-point terms. A learned potential proposed the structures, r²SCAN+rVV10 converged them, and any other method is a single point on those. This sort of step hasn't been checked against measurements. Where 17 of our saddles' energies from the gas were set against experiments, mostly for small molecules on silicon and metals, r²SCAN+rVV10 was off by 0.38 eV on average (70% of their mean size), and too low in 16. On the same structures the error was 0.30 eV (55%) in rev-vdW-DF2, 0.28 eV (51%) in RPBE. RPBE has no dispersion term, so can put a state that dispersion binds, as it does a large adsorbed molecule, far too high. The methods' agreement is therefore also counted without it."], "members": [{"member": "Ge", "r²SCAN+rVV10": 1.06, "HSE06-D3(BJ)": 0.99, "rev-vdW-DF2": 0.7, "RPBE": 0.85}, {"member": "Si", "note": "Its own record lists a doubt. ", "r²SCAN+rVV10": 1.96, "HSE06-D3(BJ)": 1.8, "rev-vdW-DF2": 1.76, "RPBE": 1.99}], "agreement": {"margin": 0.03, "all methods but RPBE": {"on_each_member's_sign": {"agree": 2, "disagree": 0}, "on_each_pair's_order": {"agree": 1, "disagree": 0}}, "all methods": {"on_each_member's_sign": {"agree": 2, "disagree": 0}, "on_each_pair's_order": {"agree": 1, "disagree": 0}}, "HSE06-D3(BJ) against r²SCAN+rVV10": {"on_each_member's_sign": {"agree": 2, "disagree": 0}, "on_each_pair's_order": {"agree": 1, "disagree": 0}, "mean_difference": -0.115, "mean_absolute_difference_as_percent_of_the_mean_size": 7.6, "mean_absolute_difference_in_changes_between_members_as_percent_of_their_mean_size": 10.0}, "rev-vdW-DF2 against r²SCAN+rVV10": {"on_each_member's_sign": {"agree": 2, "disagree": 0}, "on_each_pair's_order": {"agree": 1, "disagree": 0}, "mean_difference": -0.28, "mean_absolute_difference_as_percent_of_the_mean_size": 18.5, "mean_absolute_difference_in_changes_between_members_as_percent_of_their_mean_size": 17.8}, "RPBE against r²SCAN+rVV10": {"on_each_member's_sign": {"agree": 2, "disagree": 0}, "on_each_pair's_order": {"agree": 1, "disagree": 0}, "mean_difference": -0.09, "mean_absolute_difference_as_percent_of_the_mean_size": 7.9, "mean_absolute_difference_in_changes_between_members_as_percent_of_their_mean_size": 26.7}}}, {"quantity": "the reaction energy, in eV", "methods_and_checks": ["Plane-wave PAW DFT on slabs in the DFT code, with no zero-point terms. A learned potential proposed the structures, r²SCAN+rVV10 converged them, and any other method is a single point on those. This sort of step hasn't been checked against measurements. Where 17 of our saddles' energies from the gas were set against experiments, mostly for small molecules on silicon and metals, r²SCAN+rVV10 was off by 0.38 eV on average (70% of their mean size), and too low in 16. On the same structures the error was 0.30 eV (55%) in rev-vdW-DF2, 0.28 eV (51%) in RPBE. RPBE has no dispersion term, so can put a state that dispersion binds, as it does a large adsorbed molecule, far too high. The methods' agreement is therefore also counted without it."], "members": [{"member": "Ge", "r²SCAN+rVV10": -0.09, "HSE06-D3(BJ)": -0.12, "rev-vdW-DF2": -0.31, "RPBE": -0.17}, {"member": "Si", "note": "Its own record lists a doubt. ", "r²SCAN+rVV10": 0.42, "HSE06-D3(BJ)": 0.4, "rev-vdW-DF2": 0.32, "RPBE": 0.47}], "agreement": {"margin": 0.03, "all methods but RPBE": {"on_each_member's_sign": {"agree": 2, "disagree": 0}, "on_each_pair's_order": {"agree": 1, "disagree": 0}}, "all methods": {"on_each_member's_sign": {"agree": 2, "disagree": 0}, "on_each_pair's_order": {"agree": 1, "disagree": 0}}, "HSE06-D3(BJ) against r²SCAN+rVV10": {"on_each_member's_sign": {"agree": 2, "disagree": 0}, "on_each_pair's_order": {"agree": 1, "disagree": 0}, "mean_difference": -0.025, "mean_absolute_difference_as_percent_of_the_mean_size": 9.8, "mean_absolute_difference_in_changes_between_members_as_percent_of_their_mean_size": 2.0}, "rev-vdW-DF2 against r²SCAN+rVV10": {"on_each_member's_sign": {"agree": 2, "disagree": 0}, "on_each_pair's_order": {"agree": 1, "disagree": 0}, "mean_difference": -0.16, "mean_absolute_difference_as_percent_of_the_mean_size": 62.7, "mean_absolute_difference_in_changes_between_members_as_percent_of_their_mean_size": 23.5}, "RPBE against r²SCAN+rVV10": {"on_each_member's_sign": {"agree": 2, "disagree": 0}, "on_each_pair's_order": {"agree": 1, "disagree": 0}, "mean_difference": -0.015, "mean_absolute_difference_as_percent_of_the_mean_size": 25.5, "mean_absolute_difference_in_changes_between_members_as_percent_of_their_mean_size": 25.5}}}]}